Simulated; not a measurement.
{"formula": "Na2LaInF8", "space_group": "Pmmm", "property": "band gap", "method": {"name": "HSE06, without phonons or spin–orbit coupling, but for the values that name the coupling", "program": "dft"}, "notes": ["Coordinates of k are in the reciprocal axes of the conventional cell."], "structure": {"cell": {"a": 3.855, "b": 5.492, "c": 7.65}, "sites": [["Na", "2q", 0, 0, 0.271], ["La", "1f", 0.5, 0.5, 0], ["In", "1h", 0.5, 0.5, 0.5], ["F", "2m", 0, 0.2469, 0], ["F", "2n", 0, 0.2801, 0.5], ["F", "4v", 0.5, 0.2662, 0.2709]], "relaxed_in": "r²SCAN", "starting_structure": "a calculated one from the Alexandria database"}, "values": {"band_gap_eV": 6.75, "gap_type": "indirect", "valence_top_at": "zone-boundary point k = (0.5, 0, 0.5)", "conduction_bottom_at": "Γ", "least_direct_gap_eV": 6.82, "least_direct_gap_at": "Γ", "band_gap_with_spin_orbit_eV": 6.75}, "ground_state": {"method": "r²SCAN", "program": "dft", "energy_above_hull_meV_per_atom": 44, "band_gap_eV": 5.36, "magnetic_order": "none"}, "notes_on_the_results": {"notes": ["Spin–orbit coupling doesn't change the gap in r²SCAN on this structure, and so is taken not to change HSE06's."], "on_the_method": {"known_error": "In our tests on 19 halides to which it gave over 6 eV, HSE06 was 2 eV narrower than the measured gap on average."}}, "run_times": {"this_property": ["HSE06 single point (12 atoms, 32 k-points): 14 s on 16 vCPUs (Intel Xeon).", "r²SCAN+SOC single point with band energies (12 atoms, 60 k-points, with a search for the band edges over many further k-points): 6 s on 16 vCPUs (Intel Xeon).", "Together these used 5.3 vCPU-minutes.", "Of these, the runs added for a study of the band edges with spin–orbit coupling (methods run: r²SCAN+SOC) used 96 vCPU-seconds.", "A calculation may also rest on runs that weren't added for it."]}}